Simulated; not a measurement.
{"formula": "C4H9B5La2O15", "space_group": "Cc", "property": "spin–orbit splittings at the band edges", "method": {"name": "r²SCAN with spin–orbit coupling", "program": "dft", "known_error": "In our tests on 11 semiconductors with no atom heavier than tellurium, r²SCAN's split-off energies were typically 5% under the measured ones (in Carrier and Wei, arXiv:cond-mat/0403409), while its gaps are usually too narrow, and its spin splittings have had only one test against measurement (Sakano et al., arXiv:1205.3005)."}, "notes": ["The bands, and so the gap, were made self-consistent with spin–orbit coupling, with no atom moved.", "Coordinates of k are in the reciprocal axes of the conventional cell.", "The remaining notes are on the crystal's structure and ground state.", "The gap in r²SCAN+rVV10 is typically 20 to 30% too narrow, by our tests."], "structure": {"cell": {"a": 10.65, "b": 19.96, "c": 6.47, "beta": 90.55}, "sites": [["La", "4a", 0.0101, 0.0686, 0.0017], ["La", "4a", 0.2372, 0.2667, 0.3321], ["H", "4a", 0.0862, 0.4212, 0.0931], ["H", "4a", 0.148, 0.5009, 0.0214], ["H", "4a", 0.2036, 0.4273, 0.9012], ["H", "4a", 0.2785, 0.051, 0.4773], ["H", "4a", 0.3127, 0.0629, 0.7031], ["H", "4a", 0.3915, 0.1493, 0.5212], ["H", "4a", 0.4648, 0.1692, 1.0671], ["H", "4a", 0.4724, 0.0901, 0.9344], ["H", "4a", 0.4629, 0.0932, 0.2074], ["B", "4a", -0.0004, 0.2584, 0.037], ["B", "4a", 0.0057, 0.1938, 0.6954], ["B", "4a", 0.0297, 0.0966, 0.4577], ["B", "4a", 0.1783, 0.2725, 0.8004], ["B", "4a", 0.4112, 0.2999, 0.8469], ["C", "4a", 0.17, 0.4482, 0.0471], ["C", "4a", 0.2741, 0.4419, 0.2029], ["C", "4a", 0.292, 0.1145, 0.0538], ["C", "4a", 0.4327, 0.1175, 0.0638], ["O", "4a", 0.0032, 0.2458, 0.2559], ["O", "4a", 0.0462, 0.1241, 0.6523], ["O", "4a", 0.0818, 0.0392, 0.3931], ["O", "4a", 0.1129, 0.238, 0.6511], ["O", "4a", 0.1282, 0.2849, 0.9892], ["O", "4a", 0.2419, 0.0684, 0.9475], ["O", "4a", 0.2238, 0.1557, 0.1513], ["O", "4a", 0.2722, 0.3957, 0.3379], ["O", "4a", 0.2912, 0.295, 0.7355], ["O", "4a", 0.3465, 0.068, 0.5637], ["O", "4a", 0.3649, 0.483, 0.1984], ["O", "4a", 0.3983, 0.2875, 0.0673], ["O", "4a", 0.4019, 0.1954, 0.4681], ["O", "4a", 0.4541, 0.3697, 0.817], ["O", "4a", 0.4741, 0.3033, 0.4142]], "relaxed_in": "r²SCAN+rVV10", "starting_structure": "a calculated one from the Materials Project"}, "values": {"r²SCAN_gap_without_the_coupling_eV": 5.15, "r²SCAN_gap_with_the_coupling_eV": 5.15, "valence_top_at": "near k = (0.03, 0.31, 0)", "conduction_bottom_at": "near k = (0.06, 0.06, −0.42)", "valence_spin_splitting_meV": 5, "valence_spin_splitting_coefficient_α_eV_Å": "under 0.05", "conduction_spin_splitting_meV": 9}, "ground_state": {"method": "r²SCAN+rVV10", "program": "dft", "energy_above_hull_meV_per_atom": 41, "magnetic_order": "none"}, "notes_on_the_results": {"notes": ["Without the coupling, neither edge is a threefold level that lies clear of the other bands, so no split-off energy is given.", "Spins at the valence edge: the band's two branches lie 5.5 meV apart. The edge lies 0.098 Å⁻¹ from Γ, where time reversal makes them meet, and 1.2 meV higher than the band there. Near Γ they have no splitting that is linear in k, or one with a coefficient under 0.05 eV Å. The fit gives about 0.042, which is too small to be resolved here.", "Spins at the conduction edge: the band's two branches lie 8.7 meV apart. The edge lies 0.089 Å⁻¹ from the zone-boundary point k = (0, 0, 0.5), where time reversal makes them meet, and 6.2 meV lower than the band there. The mean of the two branches is lower at the edge too, and without the coupling the edge already lies 0.10 Å⁻¹ from that point. So it has been moved by something besides the splitting, and no linear coefficient describes it. Close to that point the band's branches part by 2αk, with α of 0.16 eV Å roughly along [0 0 1] and next to nothing across it, which doesn't count as the edge's."]}, "run_times": {"this_property": ["r²SCAN single point, 2 runs (70 atoms): 16 s (16 k-points) and 55 s (60 k-points) on 16 vCPUs (Intel Xeon).", "r²SCAN single point with band energies, 2 runs (70 atoms, 16 k-points): 38 s (bands at 61 k-points) and 72 s (bands at 35 k-points) on 16 vCPUs.", "r²SCAN+SOC single point with band energies (70 atoms, 16 k-points, with a search for the band edges over many further k-points): 8.0 min on 16 vCPUs (Intel Xeon).", "Together these used 2.9 vCPU-hours."]}}